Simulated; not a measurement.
{"formula": "Th2CoSi2", "space_group": "C2/m", "property": "electric field gradients and quadrupole couplings", "method": {"name": "r²SCAN", "program": "dft", "known_error": "In our tests on 74 crystals, none a known magnet or with a U, 83 quadrupole couplings lay typically 10% from the measured ones, but small ones can be far off, and in four salts with nearly degenerate d orbitals Fe's Mössbauer splittings were mostly 1.6 to 3 times too large."}, "notes": ["The gradients are for atoms at rest. Vzz is the tensor's principal value of largest size. A coupling is the size of eQVzz/h, for the isotope's tabulated quadrupole moment Q (Stone, IAEA, INDC(NDS)-0833, 2021). A site's number counts its element's sites in the structure's order.", "Spin–orbit coupling is left out, which can move the gradients at and beside Th. In our tests it moved some heavy elements' by next to nothing, and Bi's in Bi₂Se₃ by over half.", "We haven't compared a gradient at Th1 and Th2 with measurement, so the known error doesn't cover it.", "The gradients are those of the magnetic state, whose order, uneven filling of the orbitals or slight distortion can give a site a gradient or an asymmetry that the structure's symmetry forbids. Where it makes a site's atoms differ, the largest is given. An NQR line leaves out the hyperfine field of that order, which would split it.", "The remaining notes are on the crystal's structure and ground state.", "r²SCAN puts the magnetic metals Cr, Fe and Co too low in energy beside many of their compounds, so one that has been made can seem unstable, most of all where that element is among its competing phases.", "r²SCAN can give a metal moments that are too large, or that the real one lacks, and can choose the wrong order."], "caution": "Some of these results are doubtful; see the notes after them.", "structure": {"cell": {"a": 10.902, "b": 4.056, "c": 10.751, "beta": 116.84}, "sites": [["Th", "4i", 0.1069, 0, 0.3954], ["Th", "4i", 0.2913, 0, 0.8599], ["Co", "4i", 0.4504, 0, 0.1952], ["Si", "4i", 0.0348, 0, 0.9089], ["Si", "4i", 0.388, 0, 0.3779]], "relaxed_in": "r²SCAN", "starting_structure": "a calculated one from the Alexandria database"}, "values": {"sites": {"Th1": {"Vzz_1e21_V_per_m2": -25.8, "asymmetry": 0.14, "isotope": "229Th", "quadrupole_coupling_size_MHz": 1943, "highest_NQR_line_MHz": 581}, "Th2": {"Vzz_1e21_V_per_m2": -15.4, "asymmetry": 0.82, "isotope": "229Th", "quadrupole_coupling_size_MHz": 1157, "highest_NQR_line_MHz": 315}, "Co": {"Vzz_1e21_V_per_m2": 4.55, "asymmetry": 0.33, "Vzz_axis": "at 89° to its shortest bond (to Si)", "isotope": "59Co", "quadrupole_coupling_size_MHz": 46.2, "highest_NQR_line_MHz": 9.79}, "Si1": {"Vzz_1e21_V_per_m2": 1.99, "asymmetry": 0.74}, "Si2": {"Vzz_1e21_V_per_m2": 3.2, "asymmetry": 0.55}}}, "ground_state": {"method": "r²SCAN", "program": "dft", "energy_above_hull_meV_per_atom": 29, "magnetic_order": "antiferromagnetic", "kind_of_order_is_decided_in_this_method": false}, "notes_on_the_results": {"notes": ["By Löwdin's projections, Co's d orbitals hold 7.90 electrons, and dxy + dx²−y² − (dxz + dyz)/2 − dz² is −0.08, with z along the axis of Vzz. These counts move charge from anions to cations, so they compare only between sites with like neighbours, and to about 0.03 electron. A positive imbalance makes Vzz more positive, but uneven p orbitals, which aren't counted, often outweigh it.", "At Th1, Th2, Si1 and Si2, a coarser mesh of k-points may change the gradient by up to a quarter, or by 0.04 × 10²¹ V/m² where it is small.", "Where the asymmetry is near 1, Vzz's sign and axis say little.", "The remaining notes are on the crystal's structure and ground state.", "The magnetic order is undecided, since the lowest states are too close to rank with confidence."]}, "run_times": {"this_property": ["r²SCAN single point with electric field gradients, 2 runs (20 atoms, spin-polarised): 2.7 min (240 k-points) and 5.5 min (480 k-points) on 16 vCPUs (Intel Xeon).", "r²SCAN single point (20 atoms, 256 k-points, spin-polarised): 4.1 min on 16 vCPUs (Intel Xeon).", "Together these used 3.3 vCPU-hours."]}}